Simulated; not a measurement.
{"formula": "NpOCl3", "space_group": "P4_2/mnm", "property": "orbital make-up of the electronic states", "method": {"name": "r²SCAN+rVV10, with Löwdin's projections of the states", "program": "our DFT code", "known_error": "In our tests on 61 crystals, our DFT code and VASP agreed within 0.05 eV on a centre and 1 point on a share nine times in ten, but another choice of orbitals often changes a share by 10 to 60% of itself, and typically moves a centre by 0.1 eV, or by 0.3 for an early metal's d and 0.7 for a metal's p."}, "notes": ["Our DFT code projects the states on free atoms' orbitals, made orthogonal by Löwdin's method, and our own script averages over energy, so counts and shares are approximate.", "A shell's centre is the mean energy of the middle 80% of its filled states, over all its element's atoms, and its marks are the means around their 10% and 90% points. Its count includes its share of the bonds, so a formally empty shell has one too.", "What a shell has below the lowest energy that is counted, as in the 2s bands of N, O and F, is left out, so its count can be short.", "Energies are from the valence-band top, and states are counted down to −12 eV. A shell may have gaps between its marks, so its centre is a mean and needn't be a level. Weight in a distant band can pull a mark far out, and the centre too.", "In reality the 5f states of Np are much changed by spin–orbit coupling and by correlation, which are left out, so their figures are only a rough guide.", "The shares of the highest filled and the lowest empty state are means over any states that are degenerate with them. Those within 0.3 eV can differ, since a flatter band nearby can outweigh that state.", "The rest of the states lies in shells that aren't named, such as most elements' outer s, or in no orbital, as between the atoms. Most metals' empty p shells aren't projected on, so their neighbours' counts and shares take in part of that weight.", "The d shell of Np is wide enough to take in part of the neighbours' states, so its weight in the filled states can be too high.", "The remaining notes are on the crystal's structure and ground state.", "A partly filled 5f shell has several states in r²SCAN, and a calculation can end in one that is up to 0.1 eV per atom above the lowest, with another gap and another ranking of the magnetic orders.", "The ground state's moments on neptunium are the spins alone, without the orbital moments that spin–orbit coupling brings. The real moments on neptunium, and their order, may be quite different, or they may vanish.", "r²SCAN puts the filled 5f levels of neptunium too high and the empty ones too low, so the real gap may be much wider than r²SCAN's, as it was by 1.5 to 2 eV in our tests of three dioxides.", "With spin–orbit coupling a gap in r²SCAN+rVV10 is usually too narrow, so it needn't be nearer the real one than the gap without.", "r²SCAN+rVV10 can choose the wrong magnetic order, or give one to a crystal that really has none."], "caution": "The crystal's structure or ground state is in some doubt; see the notes after the results.", "structure": {"cell": {"a": 11.213, "c": 4.061}, "sites": [["Np", "4f", 0.1322, 0.1322, 0], ["O", "4g", 0.3722, 0.6278, 0], ["Cl", "4g", 0.1081, 0.8919, 0], ["Cl", "8i", 0.1177, 0.3522, 0]], "relaxed_in": "r²SCAN+rVV10", "starting_structure": "a guess, made by putting other elements into another crystal's structure, and relaxing or resizing it with learned potentials"}, "values": {"filled_shells": {"Np 6d": {"electrons_per_atom": 1.6, "centre_eV": -3.29, "lower_mark_eV": -4.7, "upper_mark_eV": -1.4}, "Np 5f": {"electrons_per_atom": 3.7, "centre_eV": -1.42, "lower_mark_eV": -3.5, "upper_mark_eV": -0.1}, "O 2p": {"electrons_per_atom": 4.4, "centre_eV": -3.73, "lower_mark_eV": -5.0, "upper_mark_eV": -2.2}, "Cl 3p": {"electrons_per_atom": 5.2, "centre_eV": -1.88, "lower_mark_eV": -3.4, "upper_mark_eV": -0.9}}, "shares_within_0.3_eV_of_the_valence_band_top_percent": {"Np 5f": 68, "Cl 3p": 28, "Np 6d": 2, "O 2p": 1, "the rest": 1}, "shares_within_0.3_eV_of_the_conduction_band_bottom_percent": {"Np 5f": 86, "Cl 3p": 8, "O 2p": 3, "Np 6d": 2, "the rest": 1}, "shares_of_the_highest_filled_state_percent": {"Np 5f": 65, "Cl 3p": 31, "O 2p": 2, "Np 6d": 2, "the rest": 1}, "shares_of_the_lowest_empty_state_percent": {"Np 5f": 91, "Cl 3p": 6, "O 2p": 2, "the rest": 1}}, "ground_state": {"method": "r²SCAN+rVV10", "program": "our DFT code", "energy_above_hull_meV_per_atom": 65, "magnetic_order": "antiferromagnetic"}, "notes_on_the_results": {"notes": ["The remaining notes are on the crystal's structure and ground state.", "In its magnetic order, a distortion shifts atoms by up to 0.04 Å, which is averaged out in the structure that is given.", "The ground state's band edges weren't searched for again with spin–orbit coupling, so its gap with that may be too wide."]}, "run_times": {"this_property": ["Our DFT code, r²SCAN+rVV10 single point with density of states (40 atoms, 3×3×3 k-mesh, 175-point k-mesh for the density of states, spin-polarised): 6.8 min on 16 vCPUs (Intel Xeon)."]}}